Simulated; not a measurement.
{"formula": "Sr6Nb2O11", "space_group": "P1", "property": "spin–orbit splittings at the band edges", "method": {"name": "r²SCAN with spin–orbit coupling", "program": "dft", "known_error": "In our tests on 11 semiconductors with no atom heavier than tellurium, r²SCAN's split-off energies were typically 5% under the measured ones (in Carrier and Wei, arXiv:cond-mat/0403409), while its gaps are usually too narrow, and its spin splittings have had only one test against measurement (Sakano et al., arXiv:1205.3005)."}, "notes": ["The bands, and so the gap, were made self-consistent with spin–orbit coupling, with no atom moved.", "Coordinates of k are in the reciprocal axes of the conventional cell.", "The remaining notes are on the crystal's structure and ground state.", "In a wide-gap oxide of Ti, V, Nb, Ta, Mo or W, the gap in r²SCAN is typically 0 to 15% below the measured edge of absorption, by our tests."], "caution": "The crystal's structure or ground state is in some doubt; see the notes after the results.", "values": {"r²SCAN_gap_without_the_coupling_eV": 4.04, "r²SCAN_gap_with_the_coupling_eV": 4.04, "valence_top_at": "zone-boundary point k = (0.5, 0, −0.5)", "conduction_bottom_at": "Γ", "valence_spin_splitting_meV": 0, "valence_spin_splitting_coefficient_α_eV_Å": "under 0.05", "conduction_spin_splitting_meV": 0, "conduction_spin_splitting_coefficient_α_eV_Å": "under 0.05"}, "structure": {"cell": {"a": 5.973, "b": 5.945, "c": 19.327, "alpha": 97.98, "beta": 91.18, "gamma": 119.96}, "sites": [["Sr", "1a", 0, 0, 0], ["Sr", "1a", 0.0402, 0.9169, 0.8109], ["Sr", "1a", 0.0901, 0.1156, 0.1833], ["Sr", "1a", 0.2728, 0.4516, 0.599], ["Sr", "1a", 0.3151, 0.6245, 0.9699], ["Sr", "1a", 0.3553, 0.5862, 0.7816], ["Sr", "1a", 0.4587, 0.8468, 0.311], ["Sr", "1a", 0.6009, 1.0775, 0.4998], ["Sr", "1a", 0.6357, 0.1645, 0.6831], ["Sr", "1a", 0.7227, 0.3863, 0.0987], ["Sr", "1a", 0.8093, 0.5013, 0.2816], ["Sr", "1a", 0.9071, 0.7331, 0.4705], ["Nb", "1a", 0.2636, 0.2915, 0.3907], ["Nb", "1a", 0.4068, 0.7485, 0.1404], ["Nb", "1a", 0.6747, 0.3492, 0.8907], ["Nb", "1a", 0.9593, 0.8155, 0.6406], ["O", "1a", 0.0843, 0.2491, 0.4709], ["O", "1a", 0.1079, 0.9038, 0.3648], ["O", "1a", 0.123, 0.3369, 0.3099], ["O", "1a", 0.2085, 0.1609, 0.7025], ["O", "1a", 0.2441, 0.8657, 0.5776], ["O", "1a", 0.0618, 0.6179, 0.698], ["O", "1a", 0.1587, 0.3927, 0.0873], ["O", "1a", 0.1308, 0.7206, 0.2017], ["O", "1a", 0.2947, 0.9233, 0.0756], ["O", "1a", 0.3184, 0.2197, 0.9191], ["O", "1a", 0.4964, 0.6784, 0.4183], ["O", "1a", 0.5422, 1.0891, 0.81], ["O", "1a", 0.5953, 0.2913, 0.3895], ["O", "1a", 0.6749, 0.772, 0.0761], ["O", "1a", 0.5281, 0.5804, 0.2044], ["O", "1a", 0.6754, 0.6815, 0.8899], ["O", "1a", 0.6558, 0.0994, 0.1977], ["O", "1a", 0.7071, 0.4818, 0.5757], ["O", "1a", 0.8453, 1.0058, 0.586], ["O", "1a", 0.685, 0.7641, 0.7037], ["O", "1a", 0.8034, 0.2884, 0.9711], ["O", "1a", 1.033, 0.5518, 0.863]], "relaxed_in": "r²SCAN", "starting_structure": "a calculated one from the Materials Project"}, "ground_state": {"method": "r²SCAN", "program": "dft", "energy_above_hull_meV_per_atom": 0, "magnetic_order": "none"}, "notes_on_the_results": {"notes": ["Without the coupling, neither edge is a threefold level that lies clear of the other bands, so no split-off energy is given.", "Spins at the valence edge: the band's two branches lie within 1 meV of each other. Near the zone-boundary point k = (0.5, 0, −0.5) they have no splitting that is linear in k, or one with a coefficient under 0.05 eV Å. The fit gives about 0.011, which is too small to be resolved here.", "Spins at the conduction edge: the band's two branches lie within 1 meV of each other. Near Γ they have no splitting that is linear in k, or one with a coefficient under 0.05 eV Å. The fit gives about 0.012, which is too small to be resolved here.", "The remaining notes are on the crystal's structure and ground state.", "The crystal's relaxation moved far from the starting structure."]}, "run_times": {"this_property": ["r²SCAN+SOC single point with band energies (38 atoms, 16 k-points, with a search for the band edges over many further k-points): 4.6 min on 16 vCPUs (AMD EPYC)."]}}